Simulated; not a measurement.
{"formula": "Na5WO4N", "space_group": "Cmc2_1", "property": "second-order optical susceptibility", "method": {"name": "r²SCAN perturbation theory to third order, for the electrons at low frequency with the ions held", "program": "The DFT code, with our own scripts for the figures over directions", "known_error": "In our tests on 17 crystals with gaps over 1.5 eV in r²SCAN, a main entry was typically 15% from the one measured with infrared light and at worst 3 times it, in NaNO₂, and small entries were far rougher."}, "notes": ["The response has local fields but no excitons, and keeps r²SCAN's own gap, which is about 3.8 eV on its k-mesh, though a mesh can miss the band edges.", "d is half of χ⁽²⁾, in Voigt's notation with x, y and z along a, b and c. Symmetry, and Kleinman's at low frequency, gives the entries that aren't listed, and all change sign in the inverted crystal.", "A powder's d is Kurtz and Perry's root mean square over orientations, which ignores phase matching. The largest d is a size, without its sign.", "Miller's ratio is the powder's d over the cube of the mean linear susceptibility.", "The values leave out spin–orbit coupling.", "The remaining notes are on the crystal's structure and ground state.", "In a wide-gap oxide of Ti, V, Nb, Ta, Mo or W, the gap in r²SCAN is typically 0 to 15% below the measured edge of absorption, by our tests."], "values": {"powder_d_pm_per_V": 1.03, "largest_d_with_pump_and_harmonic_polarised_alike_pm_per_V": 1.65, "light_polarised_for_that_d": "along c", "d_pm_per_V": {"d33": 1.65, "d32": -1.39, "d31": -0.32}, "refractive_indices_for_light_polarised": {"along a": 1.734, "along b": 1.739, "along c": 1.719}, "miller_ratio_pm_per_V": 0.129}, "structure": {"cell": {"a": 9.808, "b": 5.758, "c": 10.557}, "sites": [["Na", "4a", 0, 0.0878, 0], ["Na", "8b", 0.1848, 0.1511, 0.2308], ["Na", "8b", 0.1919, 0.4816, 0.4799], ["W", "4a", 0, 0.2906, 0.7156], ["O", "8b", 0.1354, 0.2221, 0.8459], ["O", "8b", 0.1366, 0.1691, 0.6012], ["N", "4a", 0, 0.4057, 0.1859]], "relaxed_in": "r²SCAN", "starting_structure": "a calculated one from the Materials Project"}, "ground_state": {"method": "r²SCAN", "program": "dft", "energy_above_hull_meV_per_atom": 0, "magnetic_order": "none"}, "run_times": {"this_property": ["r²SCAN DFPT Raman tensors and χ⁽²⁾ with their ground state (22 atoms, 18 k-points, 32-point k-mesh for the density and further k-points of its own for the field's response): 73 s on 16 vCPUs (AMD EPYC)."]}}